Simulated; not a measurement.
{"material": "amorphous SiO₂/largely crystalline HfO₂ with an oxide layer of 50% Ta and 50% W, at 3.6×10¹⁴ cations/cm²", "family": "thinner and thicker dipole layers between amorphous silica and largely crystalline hafnia", "design": {"dopant": "W", "codopant": "Ta", "share": 50, "cations": 4}, "added_cations_1e14_per_cm2": {"Ta": 1.81, "W": 1.81}, "method": "Learned potentials made this structure. NEP89 quenched the two films, and PET-MAD relaxed them, and then, with every mass set to 25 u, melted the middle of the stack at 5000 K, held it at 3200 K for 4.5 ps, cooled it to 1400 K in 9 ps and then to 100 K, and relaxed it. r²SCAN at 500 eV (PAW, Γ point, dipole correction) then relaxed it for up to 12 steps, towards 0.12 eV/Å. Atoms tagged 0 stayed where the potentials put them, and those tagged 2 moved as one body. The undoped stacks' and crystalline oxides' values were calculated beforehand in the DFT code, with the same PAW files. A threshold shift is the vacuum step of a blank, which is the same stack with a layer of HfO₂, less this stack's. The blank's layer has as many cations as this one. What HSE06 adds to the blank is taken from a blank with eight. No cell was tested for whether bonds still join the silica to the hafnia.", "check_against_measurements": "At this dose the method failed its check. With La, Al and Y, mean shifts from the blank were 0.165 V off, where predicting no shift gives 0.166, though the three came out in the measured order. From the stack with no layer, which wasn't the check's zero, they were 0.05 V off. The measured values were interpolated or scaled from other doses, and the other elements and quantities are unchecked at this one. Measured with Ta alone, in other stacks: about +0.1 V from a cap of unknown dose (Sato et al., VLSI Symposium 2008). No measured shift was compared for W.", "limits": "There is no silicon channel, gate metal or fixed charge, and the layer was put at the interface by hand. The potentials have no explicit long-range electrostatics. PET-MAD's energies favour large dipoles more than r²SCAN's do, so it probably exaggerates differences between layers. The slab's free faces can set its gap. The melt's height is fixed by an assumed volume for each oxide, which the added thickness mostly repeats.", "note": "This is one small glass. Its step scatters from glass to glass by 0.6 to 1.2 V, depending on the layer, so only the mean of many is a prediction. A state's shares are as the DFT code divides it among the atoms, and another division would give other shares.", "zero_of_the_shifts": "The blank only adds HfO₂ to HfO₂, which should shift nothing, yet its vacuum step lies 0.21 ± 0.05 V from that of the stack with no layer, for an unknown cause. So the zero of these shifts is unsure by about that much, and those from the blank were mostly more negative than the measured ones. This layer's mean shift is negative from the blank and positive from the stack with no layer, so the calculation doesn't show which way it moves a threshold.", "threshold_shift_of_all_cells_V": {"mean": -0.165, "standard_error": 0.078, "cells": 126, "mean_from_the_stack_with_no_layer": 0.047}, "r2SCAN": {"vacuum_step_hafnia_less_silica_eV": -1.332, "slab_gap_eV": 3.381, "highest_filled_state_shares": {"Si": 0.0, "O": 0.94, "Hf": 0.05, "W": 0.01, "Ta": 0.0}, "lowest_empty_state_shares": {"Si": 0.01, "O": 0.38, "Hf": 0.06, "W": 0.54, "Ta": 0.01}, "threshold_shift_V": -0.006, "largest_force_left_eV_per_angstrom": 0.041, "dopants": {"Ta": {"effective_coordination_number": 4.73, "oxygen_bond_angstrom": 1.921, "share_of_its_oxygens_on_Si": 0.44, "share_of_its_oxygens_on_Hf": 0.33}, "W": {"effective_coordination_number": 4.44, "oxygen_bond_angstrom": 1.824, "share_of_its_oxygens_on_Si": 0.11, "share_of_its_oxygens_on_Hf": 0.67}}, "Si_O_Si_bridges": 44, "oxygens_on_one_Si": 8, "O_O_bonds": 0}, "structure_from_the_learned_potentials": {"cell_angstrom": [10.5, 10.5, 29.0], "elements": "Si O O O O Si Si O O O Si O Si O O Si Si O Si Si O O O O O O O Si O O Si O O O O O O O Si O Si Si O O Si O Si O O O O Si O O O O Si O O O Si O O Si O O Si O O Si Si Si O O O O Hf O O Hf Hf O O O O O Hf O O O O O Hf O O O Hf O O O O O O Hf O O Hf Hf Hf O O O O O Hf O O Hf Hf Hf O O Hf O O Hf O O O O Hf Hf O O Hf O Hf O Hf Hf O Hf Hf O W O O Ta O O W O O Ta O O O O O", "tags": "111110100100100011010101010011010011110010011010100100100001111001011011112111211211121112121122212211112122121221111112222221212122112222122222111111111111111", "positions_angstrom": [[8.781, 0.15, 12.263], [8.548, 1.039, 13.59], [1.866, 8.553, 11.745], [1.036, 6.746, 13.826], [8.604, 1.074, 10.949], [1.683, 9.349, 6.135], [9.172, 6.847, 9.811], [3.358, 4.165, 8.731], [4.925, 0.256, 5.893], [7.587, 9.488, 12.269], [9.61, 0.079, 6.32], [5.833, 0.377, 8.36], [3.494, 1.812, 11.603], [0.012, 7.313, 9.012], [5.95, 8.423, 5.563], [5.747, 9.278, 8.629], [8.408, 2.476, 10.179], [2.634, 3.05, 12.177], [7.364, 8.308, 6.407], [6.085, 3.27, 12.012], [2.105, 6.207, 7.978], [0.233, 3.98, 12.469], [8.967, 1.576, 6.141], [1.011, 1.736, 13.812], [4.511, 8.769, 7.684], [5.812, 9.098, 10.22], [7.072, 8.589, 7.991], [4.584, 9.181, 6.09], [10.354, 10.161, 12.205], [6.082, 7.112, 11.706], [1.116, 0.447, 8.44], [5.017, 2.015, 12.167], [8.209, 4.13, 6.832], [3.106, 8.949, 5.412], [0.256, 5.3, 16.064], [3.647, 6.554, 12.669], [7.043, 3.16, 10.711], [7.08, 3.268, 13.288], [8.014, 2.541, 7.064], [8.266, 6.064, 8.732], [1.348, 5.606, 14.957], [0.682, 6.831, 7.607], [0.907, 7.991, 6.528], [2.622, 0.485, 11.976], [6.931, 8.418, 11.201], [1.533, 2.036, 8.425], [7.843, 2.294, 14.363], [8.243, 2.182, 8.635], [1.435, 5.026, 10.268], [2.145, 10.183, 7.447], [6.48, 2.259, 6.656], [1.33, 10.086, 11.495], [10.131, 0.107, 7.877], [10.202, 5.732, 6.951], [4.516, 8.689, 13.757], [7.892, 6.78, 6.238], [8.597, 5.654, 7.182], [3.987, 2.076, 7.465], [8.492, 9.428, 6.0], [9.604, 5.897, 11.044], [1.422, 3.196, 13.228], [3.881, 6.25, 10.132], [9.728, 3.42, 10.221], [5.31, 1.259, 7.097], [0.48, 10.253, 5.441], [3.602, 1.878, 10.008], [3.064, 2.584, 8.663], [1.164, 10.364, 9.928], [8.286, 8.024, 10.415], [2.675, 5.5, 9.298], [4.736, 6.151, 11.555], [0.044, 4.584, 10.986], [3.495, 2.53, 19.217], [3.31, 1.099, 15.628], [1.939, 9.329, 21.774], [8.633, 8.335, 18.447], [7.193, 9.709, 17.991], [0.59, 7.697, 18.734], [8.937, 9.329, 21.773], [3.787, 9.286, 18.491], [2.103, 6.45, 19.434], [3.689, 9.002, 23.587], [5.765, 8.446, 18.673], [8.89, 0.318, 17.866], [0.047, 0.153, 19.901], [1.934, 1.356, 21.573], [10.042, 3.546, 16.824], [0.308, 5.477, 19.963], [0.883, 2.108, 16.474], [5.438, 4.077, 21.773], [7.13, 0.258, 19.797], [8.939, 4.08, 21.776], [5.176, 6.71, 19.516], [5.714, 2.89, 17.862], [3.688, 1.31, 23.527], [0.187, 6.562, 23.537], [3.69, 10.441, 22.056], [8.421, 2.804, 17.785], [7.188, 6.56, 23.532], [1.939, 4.08, 21.771], [2.763, 6.323, 15.484], [3.475, 8.007, 20.026], [5.282, 0.414, 17.782], [5.319, 1.689, 19.502], [0.191, 3.751, 23.586], [7.17, 5.789, 19.867], [5.438, 7.856, 23.163], [0.187, 10.443, 22.057], [7.135, 4.214, 18.452], [7.187, 3.751, 23.588], [0.212, 2.615, 19.015], [0.187, 9.004, 23.586], [8.936, 1.357, 21.576], [3.732, 5.356, 20.023], [4.988, 1.96, 16.276], [5.476, 5.436, 17.885], [2.005, 10.344, 18.207], [8.899, 1.656, 19.431], [9.228, 6.58, 19.332], [8.937, 7.857, 23.163], [8.939, 6.608, 21.579], [3.689, 6.56, 23.535], [5.437, 2.605, 23.162], [5.436, 1.356, 21.576], [0.188, 1.31, 23.529], [1.856, 1.517, 19.442], [7.186, 9.002, 23.587], [0.349, 9.918, 16.192], [5.436, 6.604, 21.579], [8.865, 5.25, 17.937], [8.938, 2.605, 23.162], [1.937, 7.858, 23.166], [8.944, 3.116, 15.205], [7.151, 2.887, 19.96], [0.188, 5.195, 22.064], [5.439, 9.327, 21.771], [3.689, 5.194, 22.061], [7.189, 1.309, 23.533], [0.007, 9.545, 18.103], [7.188, 5.192, 22.061], [1.937, 6.608, 21.582], [1.938, 2.605, 23.159], [7.189, 10.443, 22.059], [3.688, 3.751, 23.586], [3.853, 5.438, 16.782], [3.858, 0.163, 19.986], [1.878, 4.181, 14.403], [1.496, 0.688, 15.345], [5.251, 4.641, 11.832], [5.272, 6.679, 15.665], [5.238, 8.418, 15.367], [6.766, 9.205, 15.947], [4.341, 3.927, 15.921], [2.481, 7.929, 13.392], [2.49, 4.884, 17.762], [2.035, 9.485, 14.305], [3.975, 9.068, 16.385], [3.572, 7.088, 17.914], [6.61, 1.704, 15.265]]}, "structure_after_r2SCAN": {"cell_angstrom": [10.5, 10.5, 29.0], "elements": "Si O O O O Si Si O O O Si O Si O O Si Si O Si Si O O O O O O O Si O O Si O O O O O O O Si O Si Si O O Si O Si O O O O Si O O O O Si O O O Si O O Si O O Si O O Si Si Si O O O O Hf O O Hf Hf O O O O O Hf O O O O O Hf O O O Hf O O O O O O Hf O O Hf Hf Hf O O O O O Hf O O Hf Hf Hf O O Hf O O Hf O O O O Hf Hf O O Hf O Hf O Hf Hf O Hf Hf O W O O Ta O O W O O Ta O O O O O", "tags": "111110100100100011010101010011010011110010011010100100100001111001011011112111211211121112121122212211112122121221111112222221212122112222122222111111111111111", "positions_angstrom": [[8.706, 0.232, 12.311], [8.412, 1.076, 13.67], [1.807, 8.677, 11.903], [1.326, 6.998, 14.208], [8.483, 1.144, 11.003], [1.683, 9.349, 6.135], [9.175, 6.845, 9.816], [3.358, 4.165, 8.731], [4.925, 0.256, 5.893], [7.583, 9.511, 12.277], [9.61, 0.079, 6.32], [5.833, 0.377, 8.36], [3.469, 1.875, 11.61], [0.012, 7.313, 9.012], [5.95, 8.423, 5.563], [5.747, 9.278, 8.629], [8.358, 2.529, 10.188], [2.644, 3.126, 12.191], [7.364, 8.308, 6.407], [6.033, 3.337, 12.023], [2.105, 6.207, 7.978], [0.279, 4.049, 12.539], [8.967, 1.576, 6.141], [1.146, 1.916, 14.042], [4.511, 8.769, 7.684], [5.824, 9.111, 10.22], [7.072, 8.589, 7.991], [4.584, 9.181, 6.09], [10.306, 10.329, 12.252], [6.094, 7.135, 11.697], [1.116, 0.447, 8.44], [5.002, 2.055, 12.136], [8.209, 4.13, 6.832], [3.106, 8.949, 5.412], [0.338, 5.334, 16.115], [3.676, 6.783, 12.688], [7.016, 3.269, 10.727], [6.963, 3.292, 13.346], [8.014, 2.541, 7.064], [8.266, 6.064, 8.732], [1.562, 5.697, 15.174], [0.682, 6.831, 7.607], [0.907, 7.991, 6.528], [2.575, 0.574, 12.008], [6.946, 8.438, 11.203], [1.533, 2.036, 8.425], [7.639, 2.296, 14.443], [8.243, 2.182, 8.635], [1.426, 5.006, 10.256], [2.145, 10.183, 7.447], [6.48, 2.259, 6.656], [1.277, 10.183, 11.538], [10.131, 0.107, 7.877], [10.202, 5.732, 6.951], [4.574, 8.68, 14.18], [7.892, 6.78, 6.238], [8.597, 5.654, 7.182], [3.987, 2.076, 7.465], [8.492, 9.428, 6.0], [9.616, 5.91, 11.058], [1.502, 3.318, 13.317], [3.851, 6.268, 10.159], [9.71, 3.42, 10.296], [5.31, 1.259, 7.097], [0.48, 10.253, 5.441], [3.578, 1.888, 10.015], [3.064, 2.584, 8.663], [1.144, 10.38, 9.948], [8.299, 8.033, 10.422], [2.675, 5.5, 9.298], [4.71, 6.228, 11.582], [0.054, 4.59, 11.029], [3.768, 2.478, 19.542], [3.279, 1.161, 16.201], [2.132, 9.316, 22.252], [8.823, 8.348, 18.916], [7.37, 9.69, 18.464], [0.763, 7.658, 19.124], [9.13, 9.316, 22.25], [3.973, 9.265, 18.966], [2.255, 6.443, 19.924], [3.882, 8.99, 24.065], [5.955, 8.404, 19.145], [9.068, 0.323, 18.318], [0.212, 0.038, 20.367], [2.128, 1.343, 22.05], [9.905, 3.675, 16.79], [0.461, 5.484, 20.431], [0.747, 2.274, 16.652], [5.631, 4.064, 22.251], [7.288, 0.224, 20.252], [9.132, 4.068, 22.254], [5.362, 6.674, 19.99], [6.095, 2.754, 18.206], [3.881, 1.297, 24.005], [0.38, 6.549, 24.015], [3.883, 10.429, 22.534], [8.809, 2.896, 18.276], [7.382, 6.548, 24.01], [2.132, 4.068, 22.249], [2.918, 6.194, 15.956], [3.668, 7.988, 20.495], [5.434, 0.351, 18.229], [5.58, 1.652, 19.947], [0.384, 3.738, 24.064], [7.378, 5.754, 20.318], [5.631, 7.843, 23.641], [0.38, 10.431, 22.535], [7.348, 4.193, 18.89], [7.38, 3.738, 24.066], [0.501, 2.517, 19.809], [0.38, 8.991, 24.064], [9.129, 1.344, 22.054], [3.895, 5.354, 20.505], [5.072, 1.913, 16.739], [5.598, 5.329, 18.389], [2.188, 10.29, 18.727], [9.192, 1.662, 19.898], [9.401, 6.563, 19.734], [9.13, 7.844, 23.641], [9.132, 6.595, 22.056], [3.883, 6.548, 24.013], [5.631, 2.592, 23.64], [5.629, 1.343, 22.054], [0.381, 1.298, 24.007], [2.144, 1.457, 19.961], [7.379, 8.989, 24.065], [0.59, 10.028, 16.617], [5.629, 6.591, 22.057], [8.965, 5.366, 18.232], [9.131, 2.592, 23.64], [2.13, 7.845, 23.644], [8.67, 3.148, 15.36], [7.371, 2.874, 20.395], [0.382, 5.183, 22.541], [5.632, 9.314, 22.248], [3.882, 5.181, 22.539], [7.382, 1.297, 24.011], [0.202, 9.542, 18.549], [7.382, 5.18, 22.539], [2.13, 6.595, 22.06], [2.131, 2.593, 23.636], [7.382, 10.431, 22.537], [3.881, 3.739, 24.064], [3.937, 5.396, 17.314], [4.067, 0.154, 20.466], [2.061, 4.384, 14.383], [1.551, 0.816, 15.631], [5.184, 4.707, 11.892], [5.402, 6.673, 16.158], [5.308, 8.396, 15.809], [6.822, 9.2, 16.396], [4.391, 3.845, 16.487], [2.613, 8.189, 13.526], [2.562, 4.874, 18.286], [2.116, 9.755, 14.44], [4.039, 9.027, 16.833], [3.752, 7.055, 18.386], [6.43, 1.705, 15.375]]}, "run_times": ["melt and quench of 2 cells with the learned potential PET-MAD, 64 runs (159 atoms): 2,509 to 5,052 s each on 4 vCPUs (AMD EPYC, Intel Xeon).", "r²SCAN relaxation, 128 runs (159 atoms): 104 to 680 s each on 16 vCPUs (AMD EPYC, Intel Xeon).", "HSE06 single point, 4 runs (159 atoms): 399 to 726 s each on 16 vCPUs (AMD EPYC)."]}